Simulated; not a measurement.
{"formula": "Rh2CuIn", "space_group": "P4/mmm", "property": "electric field gradients and quadrupole couplings", "method": {"name": "r²SCAN", "program": "dft", "known_error": "In our tests on 74 crystals, 83 quadrupole couplings of various elements lay typically 10% from the measured ones, and within 25% four times in five, though small ones can be far off."}, "notes": ["The gradients are for atoms at rest. Vzz is the tensor's principal value of largest size. A coupling is the size of eQVzz/h, for the isotope's tabulated quadrupole moment Q (Stone, IAEA, INDC(NDS)-0833, 2021).", "Spin–orbit coupling is left out, which can move the gradients at and beside In. In our tests it moved some heavy elements' by next to nothing, and Bi's in Bi₂Se₃ by over half."], "caution": "Some of these results are doubtful; see the notes after them.", "structure": {"cell": {"a": 3.12, "c": 5.99}, "sites": [["Rh", "2g", 0, 0, 0.2296], ["Cu", "1c", 0.5, 0.5, 0], ["In", "1d", 0.5, 0.5, 0.5]], "relaxed_in": "r²SCAN", "starting_structure": "a calculated one from the Alexandria database"}, "values": {"sites": {"Rh": {"Vzz_1e21_V_per_m2": 1.11, "asymmetry": 0.0}, "Cu": {"Vzz_1e21_V_per_m2": 2.21, "asymmetry": 0.0, "Vzz_axis": "along c", "isotope": "63Cu", "quadrupole_coupling_size_MHz": 11.7, "highest_NQR_line_MHz": 5.87}, "In": {"Vzz_1e21_V_per_m2": -2.24, "asymmetry": 0.0, "isotope": "115In", "quadrupole_coupling_size_MHz": 41.8, "highest_NQR_line_MHz": 6.97}}}, "ground_state": {"method": "r²SCAN", "program": "dft", "energy_above_hull_meV_per_atom": 75, "magnetic_order": "none"}, "notes_on_the_results": {"notes": ["By Löwdin's projections, Cu's d orbitals hold 9.69 electrons, and dxy + dx²−y² − (dxz + dyz)/2 − dz² is +0.03, with z along the axis of Vzz. These counts move charge from anions to cations, so they compare only between sites with like neighbours, and to about 0.03 electron. A positive imbalance makes Vzz more positive, but uneven p orbitals, which aren't counted, often outweigh it.", "At Rh and In, a coarser mesh of k-points may change the gradient by up to a quarter, or by 0.04 × 10²¹ V/m² where it is small.", "The remaining notes are on the crystal's structure and ground state.", "Another structure of this formula, one built by analogy with a form of Rh₂CuGa, in space group Fm-3m, lies 21 meV per atom below the crystal."]}, "run_times": {"this_property": ["r²SCAN single point with electric field gradients (4 atoms, 16,250 k-points): 21 s on 16 vCPUs (Intel Xeon).", "r²SCAN single point with electric field gradients (4 atoms, 6,498 k-points): 41 s on 4 vCPUs (Intel Xeon).", "r²SCAN single point (4 atoms, 3,584 k-points): 31 s on 4 vCPUs (Intel Xeon).", "Together these used 10 vCPU-minutes."]}}